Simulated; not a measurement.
{"formula": "Ni2Te3Se", "space_group": "C2/m", "property": "Bader charges", "method": {"name": "r²SCAN+rVV10, with Bader's analysis of the density", "program": "our DFT code", "known_error": "In our tests on over 100 crystals, our DFT code's and VASP's mean charges of an element differed by 0.01 e in the median, and by about 0.3 e at most, in perchlorates, where our DFT code's match a calculation with all the electrons."}, "notes": ["Sites are numbered by element in the order of the structure's list, and are given only where an element's atoms differ by 0.05 e or more.", "A Bader charge is not an oxidation state: in a salt it's usually smaller, and in an alloy it also counts how the atoms share the space.", "Our own script averages the atoms' charges, and gives any maximum of the density on a bond between two like atoms of a non-metal or metalloid to those atoms.", "Electrons between the atoms, as in an electride, count as an atom's unless the density has a maximum there.", "The values leave out spin–orbit coupling."], "values": {"mean_charges_e": {"Ni": 0.17, "Te": 0.02, "Se": -0.4}, "charges_of_unlike_sites_e": {"Ni1": 0.21, "Ni2": 0.13}, "mean_basin_volumes_Å3": {"Ni": 12.0, "Te": 27.0, "Se": 24.0}}, "structure": {"cell": {"a": 12.313, "b": 3.779, "c": 12.366, "beta": 116.05}, "sites": [["Ni", "4i", 0.1198, 0, 0.3705], ["Ni", "4i", 0.3767, 0, 0.1285], ["Te", "4i", 0.1104, 0, 0.7282], ["Te", "4i", 0.1439, 0, 0.0184], ["Te", "4i", 0.3521, 0, 0.4784], ["Se", "4i", 0.4051, 0, 0.7639]], "relaxed_in": "r²SCAN+rVV10", "starting_structure": "a calculated one from the Alexandria database"}, "ground_state": {"method": "r²SCAN+rVV10", "program": "our DFT code", "energy_above_hull_meV_per_atom": 11, "magnetic_order": "none"}, "run_times": {"this_property": ["Our DFT code, r²SCAN+rVV10 single point with Bader charges (12 atoms, 432 k-points): 27 s on 16 vCPUs (AMD EPYC)."]}}